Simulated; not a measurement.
{"formula": "FeZr2S4", "space_group": "Cm", "property": "lattice thermal conductivity", "of": {"temperature_K": 600}, "method": {"name": "the phonons' Boltzmann equation with three-phonon, four-phonon and isotope scattering but none by spins, and wave-like tunnelling between branches, on forces from r²SCAN", "program": "The DFT code, phono3py 4.13 and FourPhonon 1.3, with our own scripts for the force constants", "known_error": "In our test of r²SCAN near 300 K on 44 crystals that are bonded in three dimensions, it lay typically 13% above single crystals' measured values and 50% above polycrystals', and one in ten was off by a factor of 2. None of those was a metal or a magnet, or held hydrogen."}, "notes": ["The crystal is taken as perfectly ordered, and any mixing of its elements on one kind of site, as in a solid solution, would usually lower the conductivity, and greatly if their masses differ widely.", "The conductivity is a mean over directions, for the perfect lattice as it is at 0 K, whether or not that survives to this temperature.", "The force constants were fitted to the forces in 100 randomly displaced supercells, with Born charges found by perturbation theory with PBEsol+U, on the crystal as relaxed in that, with a U of 3.5 eV on Fe.", "The strongest bonds set the cubic forces' share, which says little of a loosely held atom.", "The carriers' medians are weighted by the heat that each mode carries, and that of the free path needn't be the product of the other two. These medians follow whichever modes still carry the heat, so more scattering can raise them.", "Branches are counted from the lowest at each wavevector.", "The phonons' mesh has 1,530 wavevectors, and a listed mode's share of the heat is that of all its equivalent wavevectors together. The modes nearest Γ also stand for the longer waves that the mesh misses, so their shares, and those of the lowest frequencies, depend on the mesh.", "Tunnelling between branches is in the conductivity, and is left out of the shares of the heat and of the medians.", "An element's sites are numbered in the order in which the structure lists them.", "The heat capacity and the diffusivity too are the vibrations' alone.", "Wavevectors q are in the reciprocal axes of the conventional cell.", "The remaining notes are on the crystal's structure and ground state.", "r²SCAN's large moments can open a gap in a chalcogenide or pnictide of Fe, Co or Ni that is really a metal, as FeSe is, though a real gap may also be over twice as wide.", "r²SCAN can choose the wrong magnetic order, or give one to a crystal that really has none.", "r²SCAN puts the magnetic metals Cr, Fe and Co too low in energy beside many of their compounds, so this crystal's energy above the hull may be too high."], "caution": "The crystal's structure or ground state is in some doubt; see the notes after the results.", "structure": {"cell": {"a": 13.494, "b": 3.693, "c": 6.325, "beta": 117.74}, "sites": [["Fe", "2a", 0, 0, 0], ["Zr", "2a", 0.1819, 0, 0.859], ["Zr", "2a", 0.6765, 0, 0.3302], ["S", "2a", 0.0573, 0, 0.3978], ["S", "2a", 0.3055, 0, 0.3041], ["S", "2a", 0.5501, 0, 0.8729], ["S", "2a", 0.8042, 0, 0.804]], "relaxed_in": "r²SCAN", "starting_structure": "a calculated one from the Materials Project"}, "values": {"conductivity_W_per_m_K": 5.3, "conductivity_by_axis_W_per_m_K": {"a": 4.2, "b": 6.8, "c": 5.3}, "principal_conductivities_W_per_m_K": [3.8, 5.3, 6.8], "isotopically_pure_conductivity_W_per_m_K": 5.3, "conductivity_in_100_nm_grains_W_per_m_K": 3.4, "conductivity_by_axis_within_one_100_nm_grain_W_per_m_K": {"a": 2.4, "b": 4.7, "c": 3.5}, "frequency_below_which_heat_is_carried_in_100_nm_grains_cm-1": {"50%": 66, "90%": 114}, "percent_of_heat_by_the_lowest_three_branches_in_100_nm_grains": 88, "lattice_thermal_diffusivity_mm2_per_s": 2.6, "isochoric_heat_capacity_MJ_per_m3_K": 2.02, "heat_carriers": {"median_free_path_nm": 48, "median_speed_km_per_s": 3.0, "median_lifetime_ps": 14, "percent_of_heat_capacity_that_carries_half_the_heat": 0.95}, "frequency_below_which_heat_is_carried_cm-1": {"50%": 54, "90%": 103}, "percent_of_heat_by_frequency_cm-1": {"0 to 20": 9, "20 to 40": 24, "40 to 60": 24, "60 to 80": 22, "80 to 100": 10, "100 to 120": 5, "120 to 140": 2, "over 140": 3}, "percent_of_heat_by_branch": {"1": 36, "2": 27, "3": 29, "4": 2, "5": 3, "6": 1, "7 to 21": 2}, "modes_that_carry_the_most_heat": [{"branch": 3, "at": "q = (0, 1/17, 0)", "equivalent_wavevectors": 2, "frequency_cm-1": 32, "speed_km_per_s": 5.9, "lifetime_ps": 42, "percent_of_heat": 1.9}, {"branch": 3, "at": "q = (1/5, 1/17, 0)", "equivalent_wavevectors": 4, "frequency_cm-1": 37, "speed_km_per_s": 5.0, "lifetime_ps": 30, "percent_of_heat": 1.7}, {"branch": 1, "at": "q = (0, 0, 1/9)", "equivalent_wavevectors": 2, "frequency_cm-1": 17, "speed_km_per_s": 3.3, "lifetime_ps": 100, "percent_of_heat": 1.6}, {"branch": 3, "at": "q = (1/5, 0, −1/9)", "equivalent_wavevectors": 2, "frequency_cm-1": 34, "speed_km_per_s": 5.5, "lifetime_ps": 35, "percent_of_heat": 1.6}, {"branch": 3, "at": "q = (0, 1/17, 1/9)", "equivalent_wavevectors": 4, "frequency_cm-1": 45, "speed_km_per_s": 5.4, "lifetime_ps": 22, "percent_of_heat": 1.5}, {"branch": 3, "at": "q = (1/5, 0, 0)", "equivalent_wavevectors": 2, "frequency_cm-1": 28, "speed_km_per_s": 4.9, "lifetime_ps": 46, "percent_of_heat": 1.5}, {"branch": 1, "at": "q = (1/5, 0, 0)", "equivalent_wavevectors": 2, "frequency_cm-1": 12, "speed_km_per_s": 2.2, "lifetime_ps": 220, "percent_of_heat": 1.4}, {"branch": 1, "at": "q = (0, 1/17, 1/9)", "equivalent_wavevectors": 4, "frequency_cm-1": 22, "speed_km_per_s": 3.3, "lifetime_ps": 51, "percent_of_heat": 1.4}], "heat_capacity_weighted_anharmonic_linewidth_percent_of_frequency": 2.3, "cubic_forces_at_classical_thermal_displacements_percent_of_harmonic": 25, "four_phonon_percent_of_heat_carrying_phonons_scattering": 7, "tunnelling_percent_of_conductivity": 2}, "ground_state": {"method": "r²SCAN", "program": "dft", "energy_above_hull_meV_per_atom": 25, "magnetic_order": "antiferromagnetic"}, "notes_on_the_results": {"notes": ["The direction of the lowest principal value lies 4° from the normal to b and c.", "The forces are those of the antiferromagnetic state that was calculated, at 0 K. Its spins then have less symmetry than the crystal, so the fit averages the force constants over their domains, and misses the harmonic forces by 0.9%. Heat that the spins carry is left out, and so is their scattering of phonons. That scattering would lower the lattice's part, above all where the spins are disordered. In our test at 300 K, MnF₂, MnO and MnTe, and NiO and Fe₂O₃ with a U, came out at 0.7 to 1.4 times their measured conductivities, but Cr₂O₃ at 3.4 times.", "The conductivity would be 8% higher without four-phonon scattering, and 1% lower in the relaxation-time approximation.", "Our own correction for the longest sound waves, which phono3py's mesh samples poorly, gives 11% of the conductivity.", "The grains' walls are taken to scatter every phonon. The conductivity in grains includes 0.10 W/(m K) of tunnelling, which was calculated again with the walls' scattering added to the modes' widths. The values by axis within one grain include tunnelling.", "By the fitted force constants, the lowest optical mode at Γ is 114 cm⁻¹, moving the atoms mostly along b, with 68% of its kinetic energy on Zr (45% on Zr2 and 22% on Zr1), 21% on S and 11% on Fe; and the lowest mode of the waves that double the cell, at the zone-boundary point q = (1, 0, 0), is 40 cm⁻¹, moving the atoms mostly along c, with 55% of its kinetic energy on Zr (29% on Zr1 and 27% on Zr2), 32% on S and 13% on Fe. Under 40 cm⁻¹ the fit can be off by tens of cm⁻¹, and can hide a weak instability. A mode can be low because its atoms are heavy, so these shares needn't show which atom is held most loosely.", "A separate calculation of its harmonic spectrum, by frozen waves, found no imaginary mode at its own wavevectors.", "The remaining notes are on the crystal's structure and ground state.", "Learned potentials relaxed some other structures of this formula and put them higher, and DFT didn't calculate them, so one may still be lower.", "A non-collinear magnetic order, of which none was calculated, is likely to be lower."]}, "run_times": {"this_property": ["Drawing of randomly displaced supercells: 2 s on 4 vCPUs (Intel Xeon).", "r²SCAN single point, 104 runs (spin-polarised): from 37 s (42 atoms, 24 k-points) to 2.7 min (70 atoms, 36 k-points) on 16 vCPUs (AMD EPYC), summing to 2.2 h.", "PBEsol+U single point, 10 runs (14 atoms, spin-polarised): from 10 s (3×3×3 k-mesh, light settings) to 40 s (48 k-points) on 4 vCPUs (AMD EPYC), summing to 4.2 min.", "PBEsol+U single point, 2 runs (14 atoms, spin-polarised): 32 s (192 k-points) and 33 s (180 k-points) on 16 vCPUs (AMD EPYC).", "PBEsol+U search for the lowest filling of the orbitals, 2 runs (14 atoms, 12 k-points, spin-polarised, light settings): 7 to 26 s each on 4 vCPUs (AMD EPYC).", "PBEsol+U relaxation (14 atoms, 72 k-points, spin-polarised, 6 steps): 30 s on 16 vCPUs (AMD EPYC).", "PBEsol+U single point with band energies, 3 runs (14 atoms, 180 k-points, spin-polarised): from 34 s (bands at 15 k-points) to 54 s (bands at 260 k-points) on 16 vCPUs (AMD EPYC), summing to 2.0 min.", "PBEsol+U DFPT permittivity and Born charges with their ground state (14 atoms, 180 k-points, further k-points of its own for the field's response, spin-polarised): 5.0 min on 16 vCPUs (AMD EPYC).", "phono3py and FourPhonon, phonon Boltzmann transport with three-phonon scattering and randomly sampled four-phonon processes, after a fit of force constants to given forces (7 atoms, 1,530 three-phonon q-points): 5.7 min on 16 vCPUs (AMD EPYC).", "Together these used 39 vCPU-hours."]}}